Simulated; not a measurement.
{"formula": "YNi5Si2", "space_group": "Immm", "property": "electric field gradients and quadrupole couplings", "method": {"name": "r²SCAN", "program": "our DFT code", "known_error": "In our tests on 74 crystals, 83 quadrupole couplings of various elements lay typically 10% from the measured ones, and within 25% four times in five, though small ones can be far off."}, "notes": ["The gradients are for atoms at rest. Vzz is the tensor's principal value of largest size. A coupling is the size of eQVzz/h, for the isotope's tabulated quadrupole moment Q (Stone, IAEA, INDC(NDS)-0833, 2021). A site's number counts its element's sites in the structure's order."], "caution": "Some of these results are doubtful; see the notes after them.", "values": {"sites": {"Y": {"Vzz_1e21_V_per_m2": -4.53, "asymmetry": 0.28}, "Ni1": {"Vzz_1e21_V_per_m2": 0.35, "asymmetry": 0.79, "Vzz_axis": "along b", "isotope": "61Ni", "quadrupole_coupling_size_MHz": 1.37, "highest_NQR_line_MHz": 0.753}, "Ni2": {"Vzz_1e21_V_per_m2": 1.21, "asymmetry": 0.57, "Vzz_axis": "along a", "isotope": "61Ni", "quadrupole_coupling_size_MHz": 4.74, "highest_NQR_line_MHz": 2.5}, "Si": {"Vzz_1e21_V_per_m2": 1.99, "asymmetry": 0.23}}}, "structure": {"cell": {"a": 3.568, "b": 6.516, "c": 9.016}, "sites": [["Y", "2a", 0, 0, 0], ["Ni", "2d", 0.5, 0, 0.5], ["Ni", "8l", 0, 0.1878, 0.3512], ["Si", "4j", 0.5, 0, 0.255]], "relaxed_in": "r²SCAN", "starting_structure": "a calculated one from the Alexandria database"}, "ground_state": {"method": "r²SCAN", "program": "our DFT code", "energy_above_hull_meV_per_atom": 34, "magnetic_order": "none"}, "notes_on_the_results": {"notes": ["At Ni1, a coarser mesh of k-points changes the gradient by 7%.", "By Löwdin's projections, Ni1's d orbitals hold 8.88 electrons, and dxy + dx²−y² − (dxz + dyz)/2 − dz² is −0.10, with z along the axis of Vzz; Ni2's d orbitals hold 8.88 electrons, and dxy + dx²−y² − (dxz + dyz)/2 − dz² is −0.03, with z along the axis of Vzz. These counts move charge from anions to cations, so they compare only between sites with like neighbours, and to about 0.03 electron. A positive imbalance makes Vzz more positive, but uneven p orbitals, which aren't counted, often outweigh it.", "The gradient at Ni1 and Ni2 is less sure than the known error says. In our repeats of gradients over 0.3 × 10²¹ V/m² that passed our other checks, our DFT code's and VASP's sizes differed by over a quarter at 17 of 48 sites of Ni and 12 of 44 of Ir, against 4% of all others.", "At Y and Si, a coarser mesh of k-points may change the gradient by up to a quarter, or by 0.04 × 10²¹ V/m² where it is small."]}, "run_times": {"this_property": ["Our DFT code, r²SCAN single point with electric field gradients, 2 runs (8 atoms): 15 s (1,728 k-points) and 30 s (4,320 k-points) on 16 vCPUs (AMD EPYC).", "Our DFT code, r²SCAN single point (8 atoms, 864 k-points): 28 s on 4 vCPUs (AMD EPYC).", "Together these used 14 vCPU-minutes."]}}